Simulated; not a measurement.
{"formula": "Cs2Pd3USe6", "space_group": "Fmmm", "property": "orbital make-up of the electronic states", "method": {"name": "r²SCAN+rVV10, with Löwdin's projections of the states", "program": "our DFT code", "known_error": "In our tests on 61 crystals, our DFT code and VASP agreed within 0.05 eV on a centre and 1 point on a share nine times in ten, but another choice of orbitals often changes a share by 10 to 60% of itself, and typically moves a centre by 0.1 eV, or by 0.3 for an early metal's d and 0.7 for a metal's p."}, "notes": ["Our DFT code projects the states on free atoms' orbitals, made orthogonal by Löwdin's method, and our own script averages over energy, so counts and shares are approximate.", "A shell's centre is the mean energy of the middle 80% of its filled states, over all its element's atoms, and its marks are the means around their 10% and 90% points. Its count includes its share of the bonds, so a formally empty shell has one too.", "Energies are from the valence-band top, and states are counted down to −12 eV, or −17 for Cs 5p, U 6d and Se 4p. A shell may have gaps between its marks, so its centre is a mean and needn't be a level. Weight in a distant band can pull a mark far out, and the centre too.", "In reality the 5f states of U are much changed by spin–orbit coupling and by correlation, which are left out, so their figures are only a rough guide.", "The shares of the highest filled and the lowest empty state are means over any states that are degenerate with them. Those within 0.3 eV can differ, since a flatter band nearby can outweigh that state.", "The rest of the states lies in shells that aren't named, such as most elements' outer s, or in no orbital, as between the atoms. Most metals' empty p shells aren't projected on, so their neighbours' counts and shares take in part of that weight.", "The empty d shell of Cs isn't projected on, so the other atoms' shares take in part of that weight.", "The d shell of U is wide enough to take in part of the neighbours' states, so its weight in the filled states can be too high.", "These states are calculated without spin–orbit coupling, which would split Cs 5p and Se 4p.", "The remaining notes are on the crystal's structure and ground state.", "A partly filled 5f shell has several states in r²SCAN, and a calculation can end in one that is up to 0.1 eV per atom above the lowest, with another gap and another ranking of the magnetic orders.", "The ground state's moments on uranium are the spins alone, without the orbital moments that spin–orbit coupling brings. The real moments on uranium, and their order, may be quite different, or they may vanish.", "r²SCAN puts the filled 5f levels of uranium too high and the empty ones too low, so the real gap may be much wider than r²SCAN's.", "r²SCAN+rVV10 can choose the wrong magnetic order, or give one to a crystal that really has none."], "caution": "The crystal's structure or ground state is in some doubt; see the notes after the results.", "values": {"filled_shells": {"Cs 5p": {"electrons_per_atom": 6.0, "centre_eV": -8.7, "lower_mark_eV": -8.8, "upper_mark_eV": -8.3}, "Pd 4d": {"electrons_per_atom": 9.0, "centre_eV": -2.94, "lower_mark_eV": -4.8, "upper_mark_eV": -1.2}, "U 6d": {"electrons_per_atom": 2.5, "centre_eV": null, "lower_mark_eV": null, "upper_mark_eV": -1.5}, "U 5f": {"electrons_per_atom": 2.8, "centre_eV": -0.79, "lower_mark_eV": -2.5, "upper_mark_eV": -0.2}, "Se 4p": {"electrons_per_atom": 4.5, "centre_eV": -2.91, "lower_mark_eV": -5.0, "upper_mark_eV": -1.1}}, "shares_within_0.3_eV_of_the_valence_band_top_percent": {"U 5f": 73, "Se 4p": 20, "Pd 4d": 4, "the rest": 2}, "shares_within_0.3_eV_of_the_conduction_band_bottom_percent": {"U 5f": 60, "Se 4p": 19, "Pd 4d": 14, "U 6d": 4, "the rest": 3}, "shares_of_the_highest_filled_state_percent": {"U 5f": 74, "Se 4p": 23, "Pd 4d": 1, "the rest": 2}, "shares_of_the_lowest_empty_state_percent": {"U 5f": 60, "Se 4p": 18, "Pd 4d": 15, "U 6d": 5, "the rest": 2}, "other_spins_edge_below_the_valence_band_top_eV": 0.51, "other_spins_edge_above_the_conduction_band_bottom_eV": 0.39, "top_and_bottom_have_opposite_spins": false}, "structure": {"cell": {"a": 10.11, "b": 15.603, "c": 17.588}, "sites": [["Cs", "8f", 0.25, 0.25, 0.25], ["Cs", "8h", 0, 0.1969, 0], ["Pd", "8g", 0.3285, 0, 0], ["Pd", "16n", 0.1642, 0, 0.1591], ["U", "8i", 0, 0, 0.3326], ["Se", "16m", 0, 0.1077, 0.2002], ["Se", "32p", 0.1904, 0.11, 0.4001]], "relaxed_in": "r²SCAN+rVV10", "starting_structure": "a measured one from the Crystallography Open Database"}, "ground_state": {"method": "r²SCAN+rVV10", "program": "our DFT code", "energy_above_hull_meV_per_atom": 0, "magnetic_order": "ferromagnetic", "kind_of_order_is_decided_in_this_method": false}, "notes_on_the_results": {"notes": ["Part of U 6d lies far down, among the s bands, which pull its lower mark down to −13.1 eV, and can pull its centre too, which comes out at −4.21 eV, so neither is given as a value.", "The highest energy at which Cs 5p holds most of the states is −8.48 eV, and the next band begins 2.70 eV above that.", "The remaining notes are on the crystal's structure and ground state.", "The magnetic order is undecided, since the lowest states are too close to rank with confidence.", "The gap depends on the order: in r²SCAN+rVV10 and on the same k-points, another state, with opposed spins and no net moment, has a gap that is 0.10 eV wider.", "The ground state's band edges weren't searched for again with spin–orbit coupling, so its gap with that may be too wide."]}, "run_times": {"this_property": ["Our DFT code, r²SCAN+rVV10 single point with density of states (24 atoms, 4×4×4 k-mesh, 8×8×8 k-mesh for the density of states, spin-polarised): 7.3 min on 16 vCPUs (AMD EPYC)."]}}